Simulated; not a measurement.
{"formula": "MgS", "space_group": "P6_3mc", "property": "lattice thermal conductivity", "of": {"temperature_K": 300}, "method": {"name": "the phonons' Boltzmann equation with three-phonon, four-phonon and isotope scattering, and wave-like tunnelling between branches, on forces from r²SCAN", "program": "The DFT code, phono3py 4.13 and FourPhonon 1.3, with our own scripts for the force constants", "known_error": "In our test of r²SCAN near 300 K on 44 crystals that are bonded in three dimensions, it lay typically 13% above single crystals' measured values and 50% above polycrystals', and one in ten was off by a factor of 2."}, "notes": ["The conductivity is a mean over directions, for the perfect lattice as it is at 0 K, whether or not that survives to this temperature.", "The force constants were fitted to the forces in 90 randomly displaced supercells, with Born charges found by perturbation theory with r²SCAN.", "The strongest bonds set the cubic forces' share, which says little of a loosely held atom.", "The carriers' medians are weighted by the heat that each mode carries, and that of the free path needn't be the product of the other two. These medians follow whichever modes still carry the heat, so more scattering can raise them.", "Branches are counted from the lowest at each wavevector.", "The phonons' mesh has 675 wavevectors, and a listed mode's share of the heat is that of all its equivalent wavevectors together. The modes nearest Γ also stand for the longer waves that the mesh misses, so their shares, and those of the lowest frequencies, depend on the mesh.", "Tunnelling between branches is in the conductivity, and is left out of the shares of the heat and of the medians.", "An element's sites are numbered in the order in which the structure lists them.", "Wavevectors q are in the reciprocal axes of the conventional cell.", "The remaining notes are on the crystal's structure and ground state.", "The gap in r²SCAN is typically 20 to 30% too narrow, by our tests."], "values": {"conductivity_W_per_m_K": 29, "conductivity_by_axis_W_per_m_K": {"a": 32, "b": 32, "c": 23}, "isotopically_pure_conductivity_W_per_m_K": 31, "conductivity_in_100_nm_grains_W_per_m_K": 16, "conductivity_by_axis_within_one_100_nm_grain_W_per_m_K": {"a": 18, "b": 18, "c": 11}, "frequency_below_which_heat_is_carried_in_100_nm_grains_cm-1": {"50%": 118, "90%": 222}, "percent_of_heat_by_the_lowest_three_branches_in_100_nm_grains": 21, "lattice_thermal_diffusivity_mm2_per_s": 18, "isochoric_heat_capacity_MJ_per_m3_K": 1.6, "heat_carriers": {"median_free_path_nm": 60, "median_speed_km_per_s": 3.2, "median_lifetime_ps": 17, "percent_of_heat_capacity_that_carries_half_the_heat": 4.2}, "frequency_below_which_heat_is_carried_cm-1": {"50%": 95, "90%": 181}, "percent_of_heat_by_frequency_cm-1": {"0 to 25": 3, "25 to 50": 21, "50 to 75": 16, "75 to 100": 14, "100 to 125": 15, "125 to 150": 13, "150 to 175": 7, "175 to 200": 4, "200 to 225": 2, "225 to 250": 2, "over 250": 4}, "percent_of_heat_by_branch": {"1": 9, "2": 12, "3": 12, "4": 6, "5": 11, "6": 4, "7 to 36": 45}, "modes_that_carry_the_most_heat": [{"branch": 3, "at": "q = (1/15, 0, 0)", "equivalent_wavevectors": 6, "frequency_cm-1": 42, "speed_km_per_s": 6.4, "lifetime_ps": 180, "percent_of_heat": 6.4}, {"branch": 5, "at": "q = (1/15, 0, 1/3)", "equivalent_wavevectors": 12, "frequency_cm-1": 54, "speed_km_per_s": 6.2, "lifetime_ps": 87, "percent_of_heat": 5.1}, {"branch": 2, "at": "q = (1/15, 0, 1/3)", "equivalent_wavevectors": 12, "frequency_cm-1": 30, "speed_km_per_s": 4.0, "lifetime_ps": 130, "percent_of_heat": 3.2}, {"branch": 5, "at": "q = (0, 0, 1/3)", "equivalent_wavevectors": 2, "frequency_cm-1": 41, "speed_km_per_s": 7.0, "lifetime_ps": 140, "percent_of_heat": 2.0}, {"branch": 1, "at": "q = (1/15, 0, 1/3)", "equivalent_wavevectors": 12, "frequency_cm-1": 26, "speed_km_per_s": 3.0, "lifetime_ps": 120, "percent_of_heat": 1.6}, {"branch": 2, "at": "q = (1/15, 1/15, 1/3)", "equivalent_wavevectors": 12, "frequency_cm-1": 41, "speed_km_per_s": 3.4, "lifetime_ps": 83, "percent_of_heat": 1.2}, {"branch": 1, "at": "q = (1/15, 0, 0)", "equivalent_wavevectors": 6, "frequency_cm-1": 20, "speed_km_per_s": 3.0, "lifetime_ps": 140, "percent_of_heat": 1.1}, {"branch": 2, "at": "q = (1/15, 0, 0)", "equivalent_wavevectors": 6, "frequency_cm-1": 20, "speed_km_per_s": 3.1, "lifetime_ps": 130, "percent_of_heat": 1.1}], "heat_capacity_weighted_anharmonic_linewidth_percent_of_frequency": 0.64, "cubic_forces_at_classical_thermal_displacements_percent_of_harmonic": 21, "four_phonon_percent_of_heat_carrying_phonons_scattering": 11, "tunnelling_percent_of_conductivity": 2}, "structure": {"cell": {"a": 4.011, "c": 19.543}, "sites": [["Mg", "2a", 0, 0, 0], ["Mg", "2b", "1/3", "2/3", 0.166], ["Mg", "2b", "1/3", "2/3", 0.833], ["S", "2a", 0, 0, 0.1253], ["S", "2b", "1/3", "2/3", 0.2916], ["S", "2b", "1/3", "2/3", 0.9586]], "relaxed_in": "r²SCAN", "starting_structure": "a calculated one from the Alexandria database"}, "ground_state": {"method": "r²SCAN", "program": "dft", "energy_above_hull_meV_per_atom": 29, "magnetic_order": "none"}, "notes_on_the_results": {"notes": ["The conductivity would be 15% higher without four-phonon scattering, and 6% lower in the relaxation-time approximation.", "Our own correction for the longest sound waves, which phono3py's mesh samples poorly, gives 9% of the conductivity.", "The grains' walls are taken to scatter every phonon. The conductivity in grains includes 0.48 W/(m K) of tunnelling, which was calculated again with the walls' scattering added to the modes' widths. The values by axis within one grain include tunnelling.", "By the fitted force constants, the lowest optical mode at Γ is 47 cm⁻¹, moving the atoms mostly perpendicular to c, with 56% of its kinetic energy on S (36% on S3 and 18% on S1) and 44% on Mg (28% on Mg1 and 12% on Mg2); and the lowest mode of the waves that double the cell, at A, is 25 cm⁻¹, moving the atoms mostly perpendicular to c, with 57% of its kinetic energy on S (19% on S3 and 19% on S1) and 43% on Mg (15% on Mg1 and 14% on Mg3). Under 40 cm⁻¹ the fit can be off by tens of cm⁻¹, and can hide a weak instability. A mode can be low because its atoms are heavy, so these shares needn't show which atom is held most loosely.", "A separate calculation of its harmonic spectrum, by frozen waves, found no imaginary mode at its own wavevectors.", "The remaining notes are on the crystal's structure and ground state.", "The crystal lies 29 meV per atom above another structure of this formula, a measured one (COD 9008672) in space group Fm-3m."]}, "run_times": {"this_property": ["Drawing of randomly displaced supercells: 1 s on 4 vCPUs (AMD EPYC).", "r²SCAN single point, 76 runs: from 5 s (60 atoms, 4 k-points) to 25 s (60 atoms, 24 k-points) on 16 vCPUs (AMD EPYC), summing to 11 min.", "r²SCAN single point, 18 runs: from 15 s (36 atoms, 8 k-points) to 20 s (36 atoms, 9 k-points) on 4 vCPUs (AMD EPYC), summing to 5.2 min.", "r²SCAN DFPT permittivity and Born charges with their ground state (12 atoms, 72 k-points, further k-points of its own for the field's response): 13 s on 16 vCPUs (AMD EPYC).", "phono3py and FourPhonon, phonon Boltzmann transport with three-phonon scattering and randomly sampled four-phonon processes, after a fit of force constants to given forces (12 atoms, 675 three-phonon q-points): 2.2 min on 16 vCPUs (Intel Xeon).", "Together these used 4.0 vCPU-hours."]}}